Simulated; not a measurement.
{"formula": "TaNb6Sn", "space_group": "Pm-3", "property": "relaxed structure and formation energy", "method": {"name": "r²SCAN", "program": "dft", "known_error": "On alloys and other crystals with few anions or none in our tests, it missed measured formation enthalpies by 0.05 eV per atom and volumes by 1.5% on average. Its competing phases and elements may have used one too. Put on one zero, their energies agreed within 0.13 meV per atom in nine of ten, but about one magnetic run in fifty ended in another state."}, "notes": ["A learned potential took the relaxation's first steps, and DFT finished it. No distortion of lower symmetry was looked for, except any that an order of spins or orbitals brings, so the crystal may be unstable against one.", "The values with spin–orbit coupling rest on a further run, with no atom moved. All the others leave it out.", "The hull is built from a list of measured and predicted phases of these elements, in the same method. Most of those were relaxed by a learned potential and then loosely by DFT, which in a few left the potential's cell as it was.", "In our tests the cohesive energies of 22 transition metals missed by 0.4 eV per atom on average, and a compound carries its elements' errors in proportion.", "The states at the Fermi level are averaged over about 0.1 eV.", "The formation energy is relative to bcc Ta, bcc Nb and grey Sn.", "Our list of phases has no other structure of this formula, so none was compared.", "r²SCAN puts grey tin, the reference for Sn, about 0.1 eV per atom too far below white tin, the metal (against the real difference in Mehl et al., arXiv:2010.07168). So a metal's formation energy can be about 0.1 eV too high for each Sn atom, as our fit to measured intermetallics also finds, with a wide scatter. That changes its energy above the hull only where elemental Sn is a competing phase."], "structure": {"cell": {"a": 5.288}, "sites": [["Ta", "1a", 0, 0, 0], ["Nb", "6f", 0.2426, 0, 0.5], ["Sn", "1b", 0.5, 0.5, 0.5]], "relaxed_in": "r²SCAN", "before_relaxation": {"source": "a calculated one from the Open Quantum Materials Database", "space_group": "Pm-3", "cell": {"a": 5.307}, "sites": [["Ta", "1a", 0, 0, 0], ["Nb", "6f", 0.2434, 0, 0.5], ["Sn", "1b", 0.5, 0.5, 0.5]]}}, "values": {"formation_energy_eV_per_atom": -0.15, "energy_above_hull_meV_per_atom": 0, "cohesive_energy_eV_per_atom": 6.38, "band_gap_eV": 0.0, "states_at_fermi_level_per_eV_per_atom": 0.83, "unenhanced_sommerfeld_coefficient_mJ_per_K2_per_mol_of_atoms": 1.95, "density_g_per_cm3": 9.62, "volume_Å3_per_atom": 18.48, "magnetic_order": "none", "formation_energy_with_spin_orbit_eV_per_atom": -0.152, "band_gap_with_spin_orbit_eV": 0.0, "states_at_fermi_level_with_spin_orbit_per_eV_per_atom": 0.83, "dimensions_of_bonding": 3, "is_polar": false, "nearest_neighbours_Å": {"Nb–Nb": 2.57, "Ta–Nb": 2.94, "Nb–Sn": 2.97}, "neighbours": {"Ta": "12 Nb at 2.94 Å [distorted icosahedron]", "Nb": "10 Nb (1 at 2.57, 1 at 2.72 and 8 at 3.24 Å), 2 Ta at 2.94 Å and 2 Sn at 2.97 Å", "Sn": "12 Nb at 2.97 Å [icosahedron]"}, "lowest_mixture_of_other_formulas": [{"formula": "TaNb12Sn3", "space_group": "Pmmm", "share_of_atoms": 0.667, "formation_energy_eV_per_atom": -0.199, "structure_is_from": "Alexandria"}, {"formula": "Ta3Nb13", "space_group": "Amm2", "share_of_atoms": 0.235, "formation_energy_eV_per_atom": -0.003, "structure_is_from": "Alexandria"}, {"formula": "Ta2Nb3", "space_group": "C2/m", "share_of_atoms": 0.098, "formation_energy_eV_per_atom": -0.005, "structure_is_by_analogy": true}], "energy_above_that_mixture_meV_per_atom": -16}, "notes_on_the_results": {"notes": ["The relaxed crystal is itself among the listed phases, one from OQMD.", "No lower state came from starting with parallel or opposed spins."]}, "run_times": {"relaxation_and_ground_state": ["The learned potential PET-MAD, first guess at the structure, which DFT may not use (8 atoms): 16 s on 4 vCPUs (AMD EPYC).", "r²SCAN single point, 9 runs (8 atoms): from 7 s (250 k-points, light settings) to 25 s (250 k-points, spin-polarised, light settings) on 4 vCPUs (AMD EPYC), summing to 2.0 min.", "r²SCAN single point (16 atoms, 5×5×5 k-mesh, spin-polarised, light settings): 13 s on 16 vCPUs (AMD EPYC).", "r²SCAN relaxation (8 atoms, 250 k-points, 5 steps): 11 s on 4 vCPUs (AMD EPYC).", "r²SCAN single point with band energies (8 atoms, 432 k-points, bands at 98 k-points): 12 s on 4 vCPUs (AMD EPYC).", "r²SCAN single point with density of states (8 atoms, 128 k-points, 1,024-point k-mesh for the density of states): 8 s on 4 vCPUs (AMD EPYC).", "r²SCAN+SOC single point with density of states (8 atoms, 128 k-points, 1,024-point k-mesh for the density of states): 11 s on 16 vCPUs (AMD EPYC).", "Together these used 17 vCPU-minutes."]}}